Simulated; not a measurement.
{"formula": "CuZn2AlSe4", "space_group": "I-42m", "property": "point defect", "of": {"defect": "Pm on Cu's site"}, "method": {"name": "HSE06 supercell at one k-point, with the atoms held where r²SCAN left them after a search in PBEsol, and corrected for its size, with the 4f electrons of Pm held in the core, as many as Pm³⁺ has", "program": "VASP 6.6.1, with our DFT code for the band gap and the permittivities, and pydefect 0.10.1 for the correction", "known_error": "This sort of defect wasn't checked systematically, but donors' levels deeper than 0.1 eV were 0.3 eV from measured ones on average, and anion vacancies' 0.5 eV; any level at which the 4f shell of Pm gains or loses an electron is missing, and so is any charge that needs one."}, "notes": ["Only the nearest neighbours are listed, so longer bonds may be left out.", "The remaining notes are on the crystal's structure and ground state.", "r²SCAN puts Cu's and Ag's filled d levels too high, so such a compound's gap is typically 0.6 to 1.1 eV too narrow, and can close."], "caution": "Some of these results are doubtful; see the notes after them.", "structure": {"cell": {"a": 5.633, "c": 11.182}, "sites": [["Cu", "2a", 0, 0, 0], ["Zn", "4d", 0, 0.5, 0.25], ["Al", "2b", 0, 0, 0.5], ["Se", "8i", 0.2485, 0.2485, 0.3781]], "relaxed_in": "r²SCAN", "starting_structure": "a calculated one, made by putting other elements into a structure from the Materials Project or the Crystallography Open Database and relaxing it with the learned potential PET-OMat"}, "values": {"host_band_gap_eV": 2.24, "stable_charges": [2, 1, 0], "transition_levels": [{"charges": "+2/+1", "above_valence_band_eV": 1.82, "below_conduction_band_eV": 0.42}, {"charges": "+1/0", "above_valence_band_eV": 1.92, "below_conduction_band_eV": 0.32}]}, "ground_state": {"method": "r²SCAN", "program": "our DFT code", "energy_above_hull_meV_per_atom": 0, "magnetic_order": "none"}, "notes_on_the_results": {"notes": ["Charges from +2 to −4 were calculated, in a supercell of 48 atoms whose images lie 10.5 Å apart. There, at one mean-value k-point, away from Γ, VASP relaxed 26 defect structures with PBEsol, and then, with r²SCAN, the best at each charge that the defect held. A relaxation stops, often at its first step in the second functional, once it is predicted to gain under 4 meV more in the first or 8 meV in the second, and that gain is counted. One that runs out of steps may have up to 50 meV left. The size correction (after Kumagai and Oba) uses a static permittivity of 9.3.", "VASP then ran HSE06 on four of the defect's structures and on the perfect cell, with the atoms held. Those are the states that were stable in r²SCAN or might become so, and the hybrid hasn't tested any other charge. The valence-band top is the perfect cell's highest level, moved by r²SCAN's step from its k-point to the true top, and the gap of 2.2 eV is HSE06's by our DFT code.", "As the Fermi level rises through the gap, the defect's charge goes from +2 to +1, then 0. (+2/+1) lies 1.82 eV above the valence-band top and 0.42 eV below the conduction-band bottom. (+1/0) lies 1.92 eV above the valence-band top and 0.32 eV below the conduction-band bottom. No negative state was found to be stable in the gap.", "Counting from the valence-band top, the study from r²SCAN's energies, in the same gap, has (+2/+1) at 1.71 eV; (+1/0) unsettled at 1.91 eV. That study's energy at a charge of +1 isn't plain r²SCAN's, whose self-interaction tends to spread a carrier. The trapped electron's energy is taken from its orbital, as calculated in the same structure without that carrier.", "At a charge of +2, it has 4 Se at 2.78 Å, where Cu had 4 Se at 2.42 Å. At a charge of +1, with one unpaired electron and 81% of the atoms' spin on one Pm, it has 4 Se at 2.77 to 2.92 Å, where Cu had 4 Se at 2.42 Å, and lies 0.7 Å off the site, and 2 Se atoms have moved 0.7 Å away from the defect's site. At a charge of 0, it has 4 Se at 2.76 to 2.89 Å and 1 Zn at 2.92 Å, where Cu had 4 Se at 2.42 Å, and lies 0.4 Å off the site, and one Zn atom has moved 1.4 Å towards the defect's site.", "With self-interaction taken out, the study in r²SCAN traps an electron 0.53 eV from the conduction-band bottom, at a charge of +1. Methods can differ by half an eV or more on such a carrier, even on one structure.", "At a charge of −4 at least one starting structure didn't settle, or rearranged the whole cell, and is left out. The 4f electrons of Pm are held in the core, so any band edge, level or trapping that they would bring is left out.", "The charge +1 is stable by only 0.05 eV, which is within this method's error, so it may not be stable at all."]}, "run_times": {"this_property": ["Our DFT code, r²SCAN single point (8 atoms, 75 k-points): 11 s on 4 vCPUs (AMD EPYC).", "Our DFT code, HSE06 single point (8 atoms, 75 k-points): 30 s on 16 vCPUs (AMD EPYC).", "Our DFT code, r²SCAN single point with band energies (8 atoms, 5×5×5 k-mesh, bands at 4 k-points): 12 s on 4 vCPUs (AMD EPYC).", "Our DFT code, r²SCAN DFPT Γ-point phonons, permittivity and Born charges with their ground state (8 atoms, 147 k-points, further k-points of its own for the field's response): 46 s on 16 vCPUs (AMD EPYC).", "pydefect, finite-size charge corrections, 38 runs: 1 to 9 s each on 4 vCPUs (AMD EPYC), summing to 98 s.", "Its runs, timed or not, include those on the perfect crystal, and the semilocal search for the defect's structures."]}}